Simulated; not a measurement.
{"material": "amorphous As₃₅Sb₁₂Te₅₃", "nominal_atomic_percent": {"As": 35.0, "Sb": 12.0, "Te": 53.0}, "how_its_cells_were_made": "A learned potential (a NEP) cooled 6 melts of about 100 atoms (starting temperature 1200 K) at 0.7 K/ps, under 0.3 GPa, and another, PET-MAD, annealed them. VASP, in r²SCAN+rVV10 without spin, then relaxed each glass's atoms and volume at 0 K. The melts were cooled under a load, which was chosen to bring six trial glasses near their measured densities. So fast a quench leaves more disorder than a real glass has, and the composition may really crystallise or unmix.", "cell": "Number 6 of 6. One cell's values scatter about the glass's.", "atoms_in_the_cell": {"As": 36, "Sb": 12, "Te": 54}, "structure": {"method": "A learned potential's quench, last relaxed in r²SCAN+rVV10 by our DFT code.", "cubic_cell_side_angstrom": 14.943, "positions_angstrom": {"As": [[1.16, 5.66, 0.79], [5.77, 4.58, 1.57], [1.49, 6.48, 13.39], [14.44, 1.43, 10.48], [8.02, 5.14, 0.59], [14.43, 8.93, 10.71], [3.63, 8.25, 10.52], [5.23, 14.24, 3.13], [10.57, 2.77, 1.81], [9.94, 8.2, 8.36], [5.28, 2.51, 0.23], [9.37, 7.67, 12.05], [8.2, 12.2, 9.41], [5.95, 5.05, 5.46], [3.47, 0.55, 7.82], [1.95, 8.9, 13.62], [6.15, 7.96, 3.59], [8.09, 12.42, 11.88], [1.72, 1.69, 6.47], [12.88, 3.33, 10.04], [9.35, 4.81, 2.7], [1.34, 8.52, 7.12], [4.0, 1.32, 3.82], [2.78, 9.24, 3.61], [14.07, 5.99, 12.68], [7.66, 8.63, 9.3], [11.32, 2.11, 8.53], [0.05, 9.56, 0.15], [13.44, 9.67, 8.5], [0.94, 3.0, 11.7], [9.12, 3.11, 9.29], [3.8, 13.42, 6.48], [7.99, 8.3, 5.25], [9.53, 14.3, 9.03], [14.44, 1.4, 12.95], [7.15, 6.18, 9.59]], "Sb": [[14.67, 14.53, 1.99], [0.97, 11.18, 10.83], [9.57, 11.16, 6.36], [14.05, 10.58, 3.49], [5.79, 10.58, 0.17], [10.83, 12.94, 2.13], [4.3, 12.53, 11.22], [3.45, 7.54, 5.66], [10.12, 8.95, 3.15], [0.35, 4.62, 5.69], [12.65, 1.48, 5.14], [10.49, 0.79, 12.61]], "Te": [[13.32, 13.23, 4.19], [3.3, 1.89, 11.54], [7.65, 7.97, 1.43], [14.48, 2.27, 3.19], [8.36, 5.85, 6.12], [11.48, 3.47, 12.23], [14.57, 12.05, 8.5], [11.86, 10.37, 1.24], [4.57, 6.18, 9.15], [10.43, 6.72, 14.28], [8.94, 2.62, 14.76], [12.44, 14.54, 0.31], [1.17, 11.49, 1.62], [6.0, 13.69, 9.27], [7.07, 6.39, 12.21], [1.47, 10.67, 5.45], [11.52, 6.32, 2.52], [14.43, 0.55, 7.2], [6.22, 14.03, 5.54], [1.12, 14.27, 13.31], [13.96, 4.45, 14.8], [2.16, 14.41, 9.82], [7.89, 1.84, 7.29], [6.34, 9.36, 7.15], [0.08, 7.72, 2.05], [3.79, 10.28, 8.9], [10.71, 13.69, 6.69], [11.8, 9.62, 5.5], [5.35, 14.3, 13.34], [1.73, 3.85, 8.03], [8.76, 12.72, 0.08], [10.07, 11.15, 13.06], [4.28, 3.98, 13.26], [14.23, 12.25, 12.89], [3.83, 12.67, 0.02], [2.99, 2.05, 1.5], [1.27, 7.11, 9.99], [8.5, 11.52, 3.77], [12.66, 8.12, 13.46], [2.58, 5.33, 4.14], [5.53, 3.27, 7.34], [11.73, 3.81, 6.52], [5.18, 10.42, 3.63], [11.09, 10.26, 9.57], [7.44, 0.18, 1.84], [11.66, 14.08, 10.57], [6.54, 3.18, 3.64], [4.08, 8.28, 0.08], [14.23, 7.12, 6.26], [6.31, 10.45, 12.18], [9.6, 0.85, 3.5], [10.56, 6.31, 10.08], [8.18, 1.4, 11.12], [2.43, 14.02, 4.31]]}}, "density": {"method": "The volume that VASP's r²SCAN+rVV10 gave after the learned potential's quench.", "known_error": "It was about 4% under the measured density in 32 chalcogenide glasses and films.", "g_per_cm3": 5.5}, "thermal_conductivity": {"method": "Calculated by the harmonic theory of Allen and Feldman, in r²SCAN+rVV10 without spin, by our plane-wave PAW DFT code. That relaxed the cell's atoms again at its volume, to 0.003 eV/Å, and found its force constants by perturbation theory, at 300 eV and Γ. They were interpolated to 4×4×4 wavevectors. The long-ranged forces of the Born charges are left out in this cell, where the filled and empty levels at that k-point, which may be a defect's, lie within 0.5 eV, and the levels there are smeared by 0.05 eV. A mode's diffusivity sums its couplings to the others by the heat flux, and we gave that sum's delta function a Gaussian's standard deviation of 0.29 meV, which is four spacings of the lower half of the modes. The modes have Bose–Einstein statistics, and the structure is frozen at every temperature. Anharmonicity, the long free paths of sound waves, any electrons' heat and a film's interfaces are left out.", "known_error": "It usually reads low, and it failed its check on changes. For about 35 chalcogenide glasses and films at room temperature, it gave a median of about 0.75 of the measured value, and 0.6 to 1.15 for eight in ten. Most bulk selenides read about 0.7, as did Ge₂Sb₂Te₅, the best-measured film, while one laboratory's films and two Te-rich glasses mostly read high. It followed the changes among bulk Ge–Ga–Se glasses, but among like tellurides it did worse than assuming none. Other temperatures are unchecked, and many such glasses soften or crystallise below 600 K.", "at_300_k_w_per_m_k": 0.135, "along_x_y_and_z_at_300_k_w_per_m_k": [0.152, 0.121, 0.132], "by_temperature_w_per_m_k": {"100 K": 0.127, "150 K": 0.132, "200 K": 0.134, "250 K": 0.134, "300 K": 0.135, "400 K": 0.135, "500 K": 0.136, "600 K": 0.136}}, "run_times": ["r²SCAN+rVV10 relaxation, perturbation theory and Allen–Feldman sums in our DFT code (102 atoms): 2,981 s on 16 vCPUs (AMD EPYC)."]}